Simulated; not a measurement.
{"material": "amorphous Al₀.₆Ge₀.₄O₁.₇ on GaN", "family": "amorphous insulators on GaN and silicon carbide", "design": {"channel": "GaN", "host": "Al", "guest": "Ge", "share": 0.4, "nitrogen": 0}, "what": "one cell of amorphous Al₀.₆Ge₀.₄O₁.₇", "formula": "Al26Ge17O73", "method": "Quenched from the melt with the learned potential PET-MAD, which also gave the vibrations, and relaxed with its cell in r²SCAN (our DFT code). The gap with vibrations is from one snapshot, so its difference from the gap at rest is noisy. A gap is at Γ. It passes over one filled level for every 20 anions, and up to as many empty ones that are spread over fewer than ten atoms. The optical permittivity is from r²SCAN in VASP.", "check_against_measurements": {"summary": "Barriers for holes were compared with 18 photoemission values from three groups, mostly of simple oxides on GaN. A change of insulator within one group's values was 0.63 eV off, against 1.03 eV for predicting no change, but among the metal oxides alone it was hardly better than predicting no change. Barriers for electrons failed the same check (1.6 eV off, no better than no change), and oxynitrides, the interface's own dipole and the other properties are unchecked.", "properties": {"barrier for holes": {"bar": "missed, with an error in a change of 0.63 eV, where 0.5 was allowed and predicting no change gives 1.03", "least_change_taken_as_resolved": "0.65 eV"}}, "failed": {"barrier for electrons": "an error in a change of 1.63 eV, against a bar of 0.50 and 1.60 for predicting no change"}}, "known_limit": "Against 12 measured cases on GaN and SiC, ten of this method's conduction edges were within about 0.8 eV, as often high as low. MgO's was about 3 eV too low, and that of an oxide of Al and Ti 1.5 eV too high. So a change in the barrier for electrons between insulators was no better than predicting none.", "caveats": ["By our own rule, a cell is partly crystallised if its cations' strongest Bragg peak is over half a perfect crystal's. Glassy ones have 0.15 to 0.4 of it, and some lie between.", "The hybrid's gaps of these glasses can miss those of real films by about 2 eV either way. Silica's is 9.9 eV against a measured 8.9 (Afanas'ev and Stesmans, 2000), and MgO's barriers on GaN are 2.3 eV for holes and 0.1 for electrons, against a measured 1.2 and 2.8 (Supardan and colleagues, 2019)."], "quench_ps": 14.7, "partly_crystallised": false, "density_g_cm3": 3.361, "optical_permittivity_zz": 2.643, "gap_ev": {"r2scan": 3.582, "hse06": 4.763, "dielectric_dependent_pbe0": 6.878, "dielectric_dependent_pbe0_with_vibrations": 6.661}, "cations": {"Al": {"anions_around": 4.346, "median_bond_angstrom": 1.787}, "Ge": {"anions_around": 4.294, "median_bond_angstrom": 1.765}}, "largest_force_left_ev_angstrom": 0.019, "structure_from_learned_potential": {"lattice_angstrom": [[11.543, 0.0, 0.0], [0.0, 11.543, 0.0], [0.0, 0.0, 11.543]], "sites_fractional": [["O", 0.6516, 0.9831, 0.7798], ["Ge", 0.984, 0.4797, 0.0479], ["O", 0.2363, 0.5528, 0.3408], ["Al", 0.7741, 0.8293, 0.8476], ["Al", 0.8379, 0.8865, 0.5885], ["O", 0.0654, 0.4041, 0.3558], ["O", 0.7405, 0.2196, 0.6288], ["Al", 0.6665, 0.3443, 0.5888], ["Al", 0.2123, 0.9551, 0.6081], ["O", 0.3192, 0.6268, 0.1109], ["O", 0.8426, 0.3542, 0.2971], ["O", 0.6922, 0.5982, 0.6705], ["O", 0.1702, 0.094, 0.8838], ["O", 0.0486, 0.6829, 0.7602], ["Ge", 0.706, 0.864, 0.1109], ["O", 0.6923, 0.7169, 0.1086], ["O", 0.1191, 0.633, 0.5319], ["Al", 0.2524, 0.8699, 0.3521], ["O", 0.8363, 0.683, 0.8933], ["O", 0.9725, 0.1752, 0.7393], ["O", 0.0005, 0.1897, 0.2515], ["Ge", 0.9566, 0.8816, 0.2401], ["O", 0.1701, 0.8623, 0.4825], ["Al", 0.6554, 0.744, 0.5976], ["O", 0.151, 0.1202, 0.118], ["O", 0.948, 0.2213, 0.4883], ["Al", 0.0104, 0.1944, 0.0926], ["Al", 0.0445, 0.7549, 0.4921], ["O", 0.1748, 0.8911, 0.7461], ["Ge", 0.4568, 0.0689, 0.5769], ["O", 0.2366, 0.383, 0.1664], ["Al", 0.4603, 0.2779, 0.0225], ["Ge", 0.2317, 0.5437, 0.552], ["O", 0.8213, 0.0306, 0.614], ["O", 0.537, 0.3542, 0.5228], ["Al", 0.4162, 0.6709, 0.6948], ["O", 0.3851, 0.3436, 0.3422], ["O", 0.3031, 0.7132, 0.7829], ["O", 0.2552, 0.4949, 0.9211], ["O", 0.9601, 0.7742, 0.3515], ["Ge", 0.1204, 0.1635, 0.7591], ["O", 0.9346, 0.8923, 0.8419], ["Ge", 0.2161, 0.3986, 0.3243], ["O", 0.5779, 0.9456, 0.1214], ["Al", 0.1647, 0.8025, 0.0795], ["O", 0.1715, 0.0987, 0.6317], ["Al", 0.8219, 0.5484, 0.5967], ["Al", 0.933, 0.9507, 0.9837], ["O", 0.3698, 0.6188, 0.553], ["O", 0.1699, 0.7344, 0.9437], ["O", 0.2715, 0.0203, 0.3144], ["O", 0.4538, 0.5751, 0.2984], ["Ge", 0.2365, 0.5066, 0.078], ["Al", 0.359, 0.1582, 0.3377], ["O", 0.6284, 0.7835, 0.8868], ["O", 0.9351, 0.0883, 0.0279], ["O", 0.2512, 0.4019, 0.4974], ["O", 0.0298, 0.5211, 0.9043], ["O", 0.0055, 0.334, 0.0504], ["Al", 0.8887, 0.1695, 0.6157], ["Ge", 0.747, 0.4577, 0.348], ["O", 0.767, 0.8052, 0.6951], ["O", 0.0499, 0.9788, 0.3079], ["O", 0.3617, 0.9556, 0.5866], ["O", 0.4585, 0.3991, 0.1119], ["O", 0.9853, 0.8504, 0.6012], ["Ge", 0.5434, 0.8778, 0.8063], ["O", 0.0957, 0.5602, 0.1135], ["O", 0.0123, 0.8592, 0.0952], ["Al", 0.1844, 0.621, 0.8355], ["Al", 0.2478, 0.0681, 0.0083], ["Al", 0.2723, 0.8442, 0.866], ["O", 0.5232, 0.7832, 0.6778], ["O", 0.7868, 0.9053, 0.989], ["O", 0.1627, 0.3056, 0.7956], ["O", 0.4836, 0.123, 0.2634], ["O", 0.4726, 0.5534, 0.7676], ["O", 0.7687, 0.5999, 0.3158], ["Al", 0.4932, 0.2908, 0.7508], ["Ge", 0.1364, 0.1014, 0.2709], ["Al", 0.6738, 0.0768, 0.6564], ["Ge", 0.483, 0.4314, 0.2559], ["O", 0.5175, 0.1515, 0.698], ["O", 0.2476, 0.9162, 0.0135], ["O", 0.2223, 0.5166, 0.7115], ["Ge", 0.5218, 0.0866, 0.1237], ["O", 0.4079, 0.918, 0.8514], ["O", 0.3856, 0.1739, 0.4891], ["O", 0.7617, 0.4374, 0.5072], ["O", 0.8952, 0.6491, 0.5161], ["O", 0.4145, 0.3181, 0.8812], ["O", 0.2005, 0.7864, 0.2289], ["O", 0.6628, 0.5241, 0.9261], ["Al", 0.0352, 0.8349, 0.7461], ["Al", 0.3912, 0.3299, 0.5159], ["Al", 0.4589, 0.6617, 0.4273], ["Ge", 0.935, 0.5948, 0.815], ["O", 0.5917, 0.6726, 0.4825], ["O", 0.6219, 0.3765, 0.7386], ["O", 0.5926, 0.0227, 0.5376], ["O", 0.8495, 0.5299, 0.08], ["O", 0.6225, 0.3959, 0.2936], ["O", 0.215, 0.222, 0.331], ["O", 0.8891, 0.4935, 0.7172], ["Al", 0.7475, 0.6161, 0.01], ["Al", 0.3062, 0.6603, 0.2579], ["O", 0.8059, 0.8985, 0.2274], ["O", 0.3822, 0.1348, 0.0482], ["Al", 0.8196, 0.7123, 0.3987], ["Ge", 0.9644, 0.2939, 0.3608], ["Ge", 0.6173, 0.5259, 0.7865], ["Ge", 0.2828, 0.3923, 0.7956], ["O", 0.5884, 0.1968, 0.046], ["O", 0.7528, 0.822, 0.4809], ["O", 0.3682, 0.7663, 0.3593], ["O", 0.3709, 0.3407, 0.675]]}, "structure_after_r2scan": {"lattice_angstrom": [[11.751, -0.069, 0.102], [-0.069, 11.551, -0.07], [0.102, -0.07, 11.302]], "sites_fractional": [["O", 0.642, 0.99, 0.7786], ["Ge", 0.983, 0.4776, 0.0526], ["O", 0.2411, 0.5525, 0.3501], ["Al", 0.7767, 0.8219, 0.854], ["Al", 0.8398, 0.8871, 0.5914], ["O", 0.0682, 0.4058, 0.3575], ["O", 0.7382, 0.2202, 0.6343], ["Al", 0.6636, 0.3414, 0.5902], ["Al", 0.2146, 0.9547, 0.6073], ["O", 0.3203, 0.6186, 0.1099], ["O", 0.8461, 0.3528, 0.2966], ["O", 0.6922, 0.5993, 0.6731], ["O", 0.1775, 0.1064, 0.8796], ["O", 0.0488, 0.6819, 0.7621], ["Ge", 0.7073, 0.8656, 0.1165], ["O", 0.6968, 0.718, 0.1166], ["O", 0.1205, 0.6366, 0.5324], ["Al", 0.2575, 0.8703, 0.3503], ["O", 0.8366, 0.6796, 0.8973], ["O", 0.9707, 0.1651, 0.7434], ["O", 0.0038, 0.1906, 0.2581], ["Ge", 0.9545, 0.8859, 0.2439], ["O", 0.1723, 0.8615, 0.4812], ["Al", 0.6574, 0.7438, 0.5989], ["O", 0.1502, 0.1218, 0.1185], ["O", 0.9467, 0.2315, 0.4978], ["Al", 0.0128, 0.1942, 0.096], ["Al", 0.0466, 0.7552, 0.4899], ["O", 0.175, 0.8915, 0.7476], ["Ge", 0.4567, 0.0701, 0.5742], ["O", 0.2365, 0.3822, 0.166], ["Al", 0.4549, 0.273, 0.0193], ["Ge", 0.2341, 0.5485, 0.5349], ["O", 0.817, 0.0315, 0.6101], ["O", 0.5393, 0.3493, 0.5193], ["Al", 0.4178, 0.6716, 0.6924], ["O", 0.3899, 0.3412, 0.3392], ["O", 0.3026, 0.7155, 0.7769], ["O", 0.2483, 0.4941, 0.916], ["O", 0.9615, 0.7737, 0.3506], ["Ge", 0.1174, 0.164, 0.7537], ["O", 0.9369, 0.8881, 0.8436], ["Ge", 0.2169, 0.3936, 0.3268], ["O", 0.5815, 0.946, 0.1235], ["Al", 0.1609, 0.8053, 0.08], ["O", 0.1678, 0.0958, 0.6244], ["Al", 0.8196, 0.5461, 0.5988], ["Al", 0.9338, 0.9503, 0.9859], ["O", 0.3726, 0.6205, 0.5476], ["O", 0.1736, 0.731, 0.9453], ["O", 0.2695, 0.0212, 0.3119], ["O", 0.4551, 0.5742, 0.2958], ["Ge", 0.2314, 0.5048, 0.076], ["Al", 0.3586, 0.1587, 0.3347], ["O", 0.6303, 0.788, 0.8929], ["O", 0.9374, 0.0868, 0.0334], ["O", 0.2534, 0.3988, 0.4948], ["O", 0.0268, 0.5182, 0.9061], ["O", 0.0073, 0.333, 0.0537], ["Al", 0.884, 0.1701, 0.6216], ["Ge", 0.7479, 0.4542, 0.3455], ["O", 0.7658, 0.8081, 0.6992], ["O", 0.0483, 0.9811, 0.313], ["O", 0.3617, 0.9566, 0.5854], ["O", 0.4599, 0.3956, 0.1081], ["O", 0.9847, 0.85, 0.601], ["Ge", 0.5453, 0.8785, 0.8112], ["O", 0.0943, 0.5577, 0.1188], ["O", 0.0117, 0.8587, 0.097], ["Al", 0.1858, 0.6219, 0.8291], ["Al", 0.2464, 0.0712, 0.0059], ["Al", 0.2734, 0.8432, 0.8659], ["O", 0.5259, 0.7834, 0.6798], ["O", 0.7899, 0.905, 0.9926], ["O", 0.1547, 0.3103, 0.7755], ["O", 0.4835, 0.1203, 0.2635], ["O", 0.4729, 0.5594, 0.7716], ["O", 0.7727, 0.5963, 0.3153], ["Al", 0.4865, 0.2936, 0.7509], ["Ge", 0.1362, 0.1023, 0.2743], ["Al", 0.6702, 0.0773, 0.6534], ["Ge", 0.4867, 0.4306, 0.2527], ["O", 0.5122, 0.1549, 0.6964], ["O", 0.2391, 0.9201, 0.0108], ["O", 0.2237, 0.5199, 0.7028], ["Ge", 0.5216, 0.0849, 0.1204], ["O", 0.4102, 0.9124, 0.8601], ["O", 0.3846, 0.1736, 0.4882], ["O", 0.7585, 0.4352, 0.5078], ["O", 0.8962, 0.6452, 0.5179], ["O", 0.4034, 0.3154, 0.8807], ["O", 0.2043, 0.7843, 0.2279], ["O", 0.6596, 0.5268, 0.9321], ["Al", 0.0377, 0.8334, 0.746], ["Al", 0.3945, 0.3306, 0.5109], ["Al", 0.464, 0.6663, 0.423], ["Ge", 0.9365, 0.5922, 0.8172], ["O", 0.5927, 0.6746, 0.4811], ["O", 0.6148, 0.3792, 0.7408], ["O", 0.5904, 0.0258, 0.5313], ["O", 0.8493, 0.5257, 0.0834], ["O", 0.6262, 0.3979, 0.2833], ["O", 0.2174, 0.223, 0.3326], ["O", 0.8856, 0.4915, 0.7191], ["Al", 0.749, 0.6126, 0.0176], ["Al", 0.3091, 0.6591, 0.2572], ["O", 0.8075, 0.9043, 0.2321], ["O", 0.3798, 0.1312, 0.051], ["Al", 0.8247, 0.7083, 0.3997], ["Ge", 0.9648, 0.2984, 0.3655], ["Ge", 0.6134, 0.529, 0.7908], ["Ge", 0.2751, 0.3945, 0.7862], ["O", 0.5827, 0.1935, 0.0357], ["O", 0.7578, 0.8182, 0.4825], ["O", 0.3722, 0.7683, 0.3556], ["O", 0.3723, 0.3468, 0.6709]]}, "run_times": ["r²SCAN and HSE06 on the channel's crystal in our DFT code (4 atoms): 11 s on 16 vCPUs (Intel Xeon).", "melt, quench and vibrations of the glass with PET-MAD, 6 runs (116 atoms): 2,377 to 3,209 s each on 4 vCPUs (AMD EPYC).", "r²SCAN relaxation of the glass in our DFT code, 6 runs (116 atoms): 170 to 387 s each on 16 vCPUs (AMD EPYC, Intel Xeon).", "levels of the glass in our DFT code, once with HSE06 and twice with dielectric-dependent PBE0, 6 runs (116 atoms): 204 to 743 s each on 16 vCPUs (AMD EPYC, Intel Xeon).", "melt and quench of the insulator on the channel with PET-MAD, 10 runs (304 atoms): 1,402 to 1,992 s each on 16 vCPUs (AMD EPYC).", "r²SCAN relaxation of the stack in our DFT code, 10 runs (394 atoms): 361 to 663 s each on 16 vCPUs (AMD EPYC, Intel Xeon)."]}